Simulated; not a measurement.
{"formula": "LaS", "space_group": "Fm-3m", "property": "phonon spectrum", "method": {"name": "harmonic phonons by finite displacements in r²SCAN+rVV10", "program": "The DFT code for the forces and phonopy 4.13 for the interpolation, with our own scripts for the force constants and sums", "known_error": "In our tests on crystals that r²SCAN makes metals without moments, the entropy at 298 K was typically 2% from the measured one and at worst 13% too low (13 crystals), the highest optical frequency at Γ, without any longitudinal shift, typically 4% and at worst 14% (14), and the zone's boundary wasn't tested."}, "notes": ["The force constants are from frozen waves at 8 distinct wavevectors, on a superlattice that is at least 16 Å across.", "The electrons are smeared by 0.15 eV, which weakens any anomaly that comes from the Fermi surface.", "The sums over the modes are given whether or not the crystal survives to each temperature, and leave out anharmonicity, thermal expansion and the electrons' part.", "The k-points can move a metal's low modes far: in our tests a denser mesh raised one by half in one metal, and made a large imaginary one real in another.", "An instability that the Fermi surface causes between the calculated wavevectors could be missed, as could a weak one to a uniform strain.", "The Debye temperature is that of a Debye spectrum with the same mean frequency, and can lie far from the usual one, which rests on the sound waves.", "The dispersion's lines are in the reciprocal axes of the conventional cell, and run from Γ up to the wave that doubles the primitive cell. A point with * is interpolated, which is least sure for the lowest branches, and can make a real mode imaginary."], "values": {"has_imaginary_modes": false, "highest_frequency_cm-1": 265, "optical_frequencies_at_gamma_cm-1": [264, 264, 264], "frequencies_at_zone_boundary_cm-1": {"X": [87, 87, 98, 250, 250, 251], "L": [101, 111, 111, 249, 249, 263]}, "dispersion_cm-1": {"(ζ, 0, 0)": {"ζ = 0": [0, 0, 0, 264, 264, 264], "ζ = 1/4*": [30, 30, 76, 261, 261, 265], "ζ = 1/2": [57, 57, 107, 253, 253, 263], "ζ = 3/4*": [79, 79, 101, 250, 250, 257], "ζ = 1": [87, 87, 98, 250, 250, 251]}, "(ζ, ζ, 0)": {"ζ = 0": [0, 0, 0, 264, 264, 264], "ζ = 1/4*": [45, 71, 89, 258, 262, 264], "ζ = 1/2": [76, 107, 112, 246, 257, 261], "ζ = 3/4*": [89, 102, 105, 249, 253, 258], "ζ = 1": [87, 87, 98, 250, 250, 251]}, "(ζ, ζ, ζ)": {"ζ = 0": [0, 0, 0, 264, 264, 264], "ζ = 1/8*": [41, 41, 57, 262, 264, 264], "ζ = 1/4": [78, 78, 96, 260, 260, 260], "ζ = 3/8*": [102, 102, 105, 253, 253, 261], "ζ = 1/2": [101, 111, 111, 249, 249, 263]}}, "density_of_states": {"bin_width_cm-1": 20, "percent_of_modes": [0, 1, 2, 5, 21, 21, 0, 0, 0, 0, 0, 0, 39, 11]}, "mean_frequency_cm-1": 174, "mean_frequency_by_element_cm-1": {"La": 106, "S": 242}, "debye_temperature_of_the_mean_frequency_K": 334, "widest_gap_cm-1": 132, "branch_groups": [{"branches": 3, "range_cm-1": [0, 113], "kinetic_energy_percent": {"La": 92}}, {"branches": 3, "range_cm-1": [245, 265], "kinetic_energy_percent": {"S": 92}}], "zero_point_energy_meV_per_atom": 32.4, "vibrational_free_energy_meV_per_atom": {"50 K": 32, "100 K": 28, "200 K": 9, "298 K": -21, "600 K": -154, "1000 K": -391}, "vibrational_entropy_J_per_K_mol_atoms": {"50 K": 3.7, "100 K": 11.5, "200 K": 24.4, "298 K": 33.4, "600 K": 50.2, "1000 K": 62.8}, "isochoric_heat_capacity_J_per_K_mol_atoms": {"50 K": 7.5, "100 K": 15.2, "200 K": 21.5, "298 K": 23.3, "600 K": 24.5, "1000 K": 24.8}, "isochoric_specific_heat_at_298_K_J_per_g_K": 0.272, "mean_on_site_force_constant_N_per_m": {"La": 109, "S": 115}, "rms_displacement_along_one_axis_at_298_K_Å": {"La": 0.082, "S": 0.083}, "rms_displacement_along_one_axis_at_0_K_Å": {"La": 0.036, "S": 0.049}}, "measured": ["Measured: Debye temperature 276 K (NaCl type, calorimetric, from specific heat at helium temperatures).", "Measured: heat capacity 11.498 cal/(mol K) (298 K).", "Measured: standard entropy 73.2 J/(mol K) (298.15 K)."], "structure": {"cell": {"a": 5.866}, "sites": [["La", "4a", 0, 0, 0], ["S", "4b", 0.5, 0.5, 0.5]], "relaxed_in": "r²SCAN+rVV10", "starting_structure": "a measured one from the Crystallography Open Database"}, "ground_state": {"method": "r²SCAN+rVV10", "program": "dft", "energy_above_hull_meV_per_atom": 0, "magnetic_order": "none"}, "notes_on_the_results": {"notes": ["The zone's boundary is listed only where a wave doubles the cell. The softest mode there has 86% of its kinetic energy on La and 14% on S, and moves the atoms mostly across the wavevector. La moves furthest."]}, "run_times": {"this_property": ["r²SCAN+rVV10 single point (2 atoms, 16×16×16 k-mesh): 7 s on 4 vCPUs (AMD EPYC).", "r²SCAN+rVV10 single point, 11 runs: from 14 s (2 atoms, 16×16×16 k-mesh) to 45 s (8 atoms, 1,024 k-points) on 16 vCPUs (AMD EPYC), summing to 5.6 min.", "phonopy, phonon spectrum and thermal properties from given force constants (2 atoms): 2 s on 4 vCPUs (Intel Xeon).", "phonopy, phonon density of states from given force constants (2 atoms): 2 s on 4 vCPUs (Intel Xeon).", "phonopy, phonon dispersion from given force constants (2 atoms): 1 s on 4 vCPUs (Intel Xeon).", "Together these used 91 vCPU-minutes."]}}